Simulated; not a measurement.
{"formula": "Mg2Ir2Zn3", "space_group": "C2/m", "property": "relaxed structure and formation energy", "method": {"name": "r²SCAN", "program": "our DFT code", "known_error": "On alloys and other crystals with few anions or none in our tests, it missed measured formation enthalpies by 0.05 eV per atom and volumes by 1.5% on average. Its competing phases and elements may have used any of our builds. Put on one zero, their energies agreed within 0.13 meV per atom in nine of ten, but about one magnetic run in fifty ended in another state."}, "notes": ["A learned potential took the relaxation's first steps, and DFT finished it. No distortion of lower symmetry was looked for, except any that an order of spins or orbitals brings, so the crystal may be unstable against one.", "The values with spin–orbit coupling rest on a further run, with no atom moved. All the others leave it out. In our tests on six compounds, our DFT code and VASP differed by 0.01 eV per atom on average in the coupling's effect on the formation energy.", "The hull is built from a list of measured and predicted phases of these elements, in the same method. Most of those were relaxed by a learned potential and then loosely by DFT, which in a few left the potential's cell as it was.", "In our tests the cohesive energies of 22 transition metals missed by 0.4 eV per atom on average, and a compound carries its elements' errors in proportion.", "The states at the Fermi level are averaged over about 0.1 eV.", "A label such as Zn1 counts that element's sites, in the structure's order.", "The formation energy is relative to hcp Mg, fcc Ir and hcp Zn.", "Our list of phases has no other structure of this formula, so none was compared."], "values": {"formation_energy_eV_per_atom": -0.32, "energy_above_hull_meV_per_atom": 53, "cohesive_energy_eV_per_atom": 3.47, "band_gap_eV": 0.0, "states_at_fermi_level_per_eV_per_atom": 0.23, "unenhanced_sommerfeld_coefficient_mJ_per_K2_per_mol_of_atoms": 0.55, "density_g_per_cm3": 10.18, "volume_Å3_per_atom": 14.66, "magnetic_order": "none", "formation_energy_with_spin_orbit_eV_per_atom": -0.304, "band_gap_with_spin_orbit_eV": 0.0, "states_at_fermi_level_with_spin_orbit_per_eV_per_atom": 0.25, "dimensions_of_bonding": 3, "is_polar": false, "nearest_neighbours_Å": {"Ir–Zn": 2.58, "Zn–Zn": 2.58, "Mg–Ir": 2.73}, "neighbours": {"Mg": "5 Ir (2 at 2.73, 2 at 2.75 and 1 at 3.07 Å), 3 Zn (2 at 2.73 and 1 at 3.01 Å) and 5 Mg (1 at 2.76, 2 at 2.91 and 2 at 3.17 Å)", "Ir": "6 Zn at 2.58 to 3.06 Å and 5 Mg (2 at 2.73, 2 at 2.75 and 1 at 3.07 Å)", "Zn1": "4 Ir at 2.58 Å, 6 Zn (4 at 2.62 and 2 at 3.04 Å) and 2 Mg at 3.01 Å", "Zn2": "5 Zn (2 at 2.58, 2 at 2.62 and 1 at 3.04 Å), 4 Ir (2 at 2.59, 1 at 2.76 and 1 at 3.06 Å) and 2 Mg at 2.73 Å"}, "shortest_distances_of_other_pairs_Å": {"Ir–Ir": 3.17}, "lowest_mixture_of_other_formulas": [{"formula": "MgIrZn", "space_group": "Imma", "share_of_atoms": 0.593, "formation_energy_eV_per_atom": -0.384, "structure_is_by_analogy": true}, {"formula": "Mg2IrZn3", "space_group": "R-3m", "share_of_atoms": 0.264, "formation_energy_eV_per_atom": -0.386, "structure_is_from": "Alexandria"}, {"formula": "Ir4Zn9", "space_group": "I4/mmm", "share_of_atoms": 0.143, "formation_energy_eV_per_atom": -0.305, "structure_is_from": "our own calculations"}], "energy_above_that_mixture_meV_per_atom": 53}, "structure": {"cell": {"a": 9.598, "b": 3.165, "c": 6.798, "beta": 96.54}, "sites": [["Mg", "4i", 0.1279, 0, 0.4258], ["Ir", "4i", 0.4119, 0, 0.2591], ["Zn", "2a", 0, 0, 0], ["Zn", "4i", 0.2928, 0, 0.8691]], "relaxed_in": "r²SCAN", "before_relaxation": {"source": "a calculated one from the Alexandria database", "space_group": "C2/m", "cell": {"a": 9.729, "b": 3.194, "c": 6.87, "beta": 96.62}, "sites": [["Mg", "4i", 0.1277, 0, 0.4261], ["Ir", "4i", 0.412, 0, 0.2599], ["Zn", "2a", 0, 0, 0], ["Zn", "4i", 0.2926, 0, 0.8679]]}}, "notes_on_the_results": {"notes": ["No lower state came from starting with parallel spins.", "Its electrons could fill whole bands, but these overlap the next by at least 1.87 eV."]}, "run_times": {"relaxation_and_ground_state": ["The learned potential PET-MAD, first guess at the structure, which DFT may not use (7 atoms): 16 s on 4 vCPUs (AMD EPYC).", "Our DFT code, r²SCAN single point, 4 runs (7 atoms): from 10 s (400 k-points, light settings) to 32 s (400 k-points, spin-polarised, light settings) on 4 vCPUs (Intel Xeon), summing to 85 s.", "Our DFT code, r²SCAN single point (7 atoms, 960 k-points): 6 s on 16 vCPUs (AMD EPYC).", "Our DFT code, r²SCAN relaxation, 2 runs (7 atoms): 7 s (384 k-points, 6 steps) and 9 s (960 k-points, 4 steps) on 16 vCPUs (AMD EPYC).", "Our DFT code, r²SCAN single point with band energies (7 atoms, 480 k-points, bands at 578 k-points): 9 s on 16 vCPUs (AMD EPYC).", "Our DFT code, r²SCAN single point with density of states (7 atoms, 225 k-points, 1,800-point k-mesh for the density of states): 9 s on 16 vCPUs (AMD EPYC).", "Our DFT code, r²SCAN+SOC single point with density of states (7 atoms, 225 k-points, 1,800-point k-mesh for the density of states): 22 s on 16 vCPUs (AMD EPYC).", "Together these used 23 vCPU-minutes."]}}